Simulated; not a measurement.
{"formula": "Tl2YBiSe4", "space_group": "P2/m", "property": "orbital make-up of the electronic states", "method": {"name": "r²SCAN+rVV10, with Löwdin's projections of the states", "program": "our DFT code", "known_error": "In our tests on 61 crystals, our DFT code and VASP agreed within 0.05 eV on a centre and 1 point on a share nine times in ten, but another choice of orbitals often changes a share by 10 to 60% of itself, and typically moves a centre by 0.1 eV, or by 0.3 for an early metal's d and 0.7 for a metal's p."}, "notes": ["Our DFT code projects the states on free atoms' orbitals, made orthogonal by Löwdin's method, and our own script averages over energy, so counts and shares are approximate.", "A shell's centre is the mean energy of the middle 80% of its filled states, over all its element's atoms, and its marks are the means around their 10% and 90% points. Its count includes its share of the bonds, so a formally empty shell has one too.", "Energies are from the valence-band top, and states are counted down to −17 eV. A shell may have gaps between its marks, so its centre is a mean and needn't be a level. Weight in a distant band can pull a mark far out, and the centre too.", "The shares of the highest filled and the lowest empty state are means over any states that are degenerate with them. Those within 0.3 eV can differ, since a flatter band nearby can outweigh that state.", "The rest of the states lies in shells that aren't named, such as most elements' outer s, or in no orbital, as between the atoms. Most metals' empty p shells aren't projected on, so their neighbours' counts and shares take in part of that weight.", "The d shell of Y is wide enough to take in part of the neighbours' states, so its weight in the filled states can be too high.", "These states are calculated without spin–orbit coupling, which would split Bi 6p, Se 4p and Tl 6p, and could mix or swap the make-up of the band edges.", "The remaining notes are on the crystal's structure and ground state.", "The ground state's two gaps alone don't show whether spin–orbit coupling has inverted the bands.", "Without spin–orbit coupling, the gap in r²SCAN+rVV10 of a compound of Pb, Bi or Po can be far wider than the real one, as it is in PbTe and Bi₂Te₃.", "With spin–orbit coupling a gap in r²SCAN+rVV10 is usually too narrow, unless the bands are inverted, so it needn't be nearer the real one than the gap without."], "structure": {"cell": {"a": 7.294, "b": 4.188, "c": 7.992, "beta": 107.56}, "sites": [["Tl", "1a", 0, 0, 0], ["Tl", "1e", 0.5, 0.5, 0], ["Y", "1f", 0, 0.5, 0.5], ["Bi", "1g", 0.5, 0, 0.5], ["Se", "2m", 0.23, 0, 0.7089], ["Se", "2n", 0.2551, 0.5, 0.2863]], "relaxed_in": "r²SCAN+rVV10", "starting_structure": "a calculated one from the Alexandria database"}, "values": {"filled_shells": {"Tl 6s": {"electrons_per_atom": 1.9, "centre_eV": -4.86, "lower_mark_eV": -6.2, "upper_mark_eV": -1.2}, "Tl 6p": {"electrons_per_atom": 1.0, "centre_eV": null, "lower_mark_eV": null, "upper_mark_eV": -1.7}, "Y 4d": {"electrons_per_atom": 1.7, "centre_eV": null, "lower_mark_eV": null, "upper_mark_eV": -1.3}, "Bi 6s": {"electrons_per_atom": 2.0, "centre_eV": -10.6, "lower_mark_eV": -13.9, "upper_mark_eV": -3.8}, "Bi 6p": {"electrons_per_atom": 2.3, "centre_eV": null, "lower_mark_eV": null, "upper_mark_eV": -2.4}, "Se 4p": {"electrons_per_atom": 4.6, "centre_eV": -2.53, "lower_mark_eV": -4.8, "upper_mark_eV": -1.2}}, "shares_within_0.3_eV_of_the_valence_band_top_percent": {"Se 4p": 71, "Tl 6s": 21, "Bi 6p": 2, "Y 4d": 2, "Tl 6p": 1, "the rest": 3}, "shares_within_0.3_eV_of_the_conduction_band_bottom_percent": {"Tl 6p": 48, "Bi 6p": 26, "Se 4p": 8, "Y 4d": 1, "Tl 6s": 1, "the rest": 16}, "shares_of_the_highest_filled_state_percent": {"Se 4p": 75, "Tl 6s": 21, "Bi 6p": 2, "the rest": 2}, "shares_of_the_lowest_empty_state_percent": {"Tl 6p": 52, "Bi 6p": 25, "Se 4p": 5, "the rest": 17}}, "ground_state": {"method": "r²SCAN+rVV10", "program": "our DFT code", "energy_above_hull_meV_per_atom": 3, "magnetic_order": "none"}, "notes_on_the_results": {"notes": ["Part of Tl 6p lies far down, among the s bands, which pull its lower mark down to −13.0 eV, and can pull its centre too, which comes out at −4.81 eV, so neither is given as a value.", "Part of Y 4d lies far down, among the s bands, which pull its lower mark down to −11.9 eV, and can pull its centre too, which comes out at −3.52 eV, so neither is given as a value.", "Part of Bi 6p lies far down, among the s bands, which pull its lower mark down to −11.0 eV, and can pull its centre too, which comes out at −4.29 eV, so neither is given as a value."]}, "run_times": {"this_property": ["Our DFT code, r²SCAN+rVV10 single point with density of states (8 atoms, 96 k-points, 832-point k-mesh for the density of states): 17 s on 16 vCPUs (AMD EPYC)."]}}